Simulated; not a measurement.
{"formula": "Pb4Gd3BiO14", "space_group": "R-3m", "property": "refractive index and optical absorption", "method": {"name": "r²SCAN by independent particles, moved to HSE06's gap, without excitons, local fields, phonons or spin–orbit coupling", "program": "dft", "known_error": "We have no test on magnets, and in our tests on 54 other crystals with direct gaps over 1.2 eV, it missed the refractive index measured below the gap by 3% on average."}, "notes": ["In a magnet one shift for all transitions is crude, and those within an ion's own shell, which colour many such crystals, are missing. If p, d or f levels of Pb and Bi form a band edge, spin–orbit coupling mixes them, which can brighten a weak or forbidden transition, though not one that parity forbids, and can shrink the spread between polarisations. r²SCAN misplaces the f levels of Gd, so the transitions from or to them are unreliable.", "The onsets share the error of HSE06's gap. In our tests on 150 semiconductors to which it gave 1 to 4 eV, HSE06 missed the measured gap by 0.3 eV on average, and was up to about 1 eV too narrow in ionic ones.", "The remaining notes are on the crystal's structure and ground state.", "The gap in r²SCAN is typically 20 to 30% too narrow, by our tests.", "r²SCAN can choose the wrong magnetic order, or give one to a crystal that really has none."], "caution": "Some of these results are doubtful; see the notes after them.", "structure": {"cell": {"a": 7.635, "c": 18.639}, "sites": [["Pb", "3a", 0, 0, 0], ["Pb", "9d", 0.5, 0, 0.5], ["Gd", "9e", 0.5, 0, 0], ["Bi", "3b", 0, 0, 0.5], ["O", "6c", 0, 0, 0.3723], ["O", "18h", 0.1448, 0.8552, 0.1993], ["O", "18h", 0.1464, 0.8536, 0.9483]], "relaxed_in": "r²SCAN", "starting_structure": "a guess, made by putting other elements into another crystal's structure, and relaxing or resizing it with learned potentials"}, "values": {"refractive_index_at_long_wavelengths": 2.25, "electronic_permittivity": 5.07, "refractive_index_at_589_nm": 2.36, "birefringence_at_long_wavelengths": 0.002, "birefringence_at_589_nm": 0.002, "abbe_number": null, "onset_of_direct_absorption_at_1_per_μm_eV": 3.27, "onset_above_band_gap_eV": 0.85, "onset_of_direct_absorption_at_10_per_μm_eV": 3.42, "direct_absorption_at_589_nm_per_μm": 0, "efficiency_of_an_ideal_solar_cell_0.5_μm_thick_by_direct_absorption_percent": 2.4}, "ground_state": {"method": "r²SCAN", "program": "dft", "energy_above_hull_meV_per_atom": 3, "magnetic_order": "ferrimagnetic", "kind_of_order_is_decided_in_this_method": false}, "notes_on_the_results": {"notes": ["Every transition is moved up by 0.78 eV, which makes the least direct gap 2.56 eV, as in HSE06. The band gap in HSE06 is 2.42 eV, and without phonons nothing is absorbed between the two.", "The transition across r²SCAN's least direct gap, at Γ, is forbidden or nearly so: its Kane energy 2|p|²/m is under 0.01 eV. The first transition at that point whose mean Kane energy is 1 eV or more lies 0.69 eV higher.", "Direct absorption that is under 1 per μm, but can still matter in a thick piece, begins at the least direct gap of 2.56 eV.", "Some polarisation reaches 1 per μm at 3.24 eV, and at 3.33 eV all of them do, a spread of 0.09 eV. By axis, it is first reached at 3.26 eV across c and 3.33 eV along c.", "Up to 10 eV, the mean ε₂, smoothed by 0.1 eV, has peaks of 3.7 at 4.2 eV, 3.6 at 4.8 eV and 6.6 at 6.9 eV.", "The mean index rises by 0.0982 from 656 to 486 nm, for an Abbe number of 13.9, which doesn't count, since the crystal absorbs at or near those wavelengths.", "Sunlight (AM1.5G) offers 7.2 mA/cm² above the band gap of 2.42 eV, of which a film 500 nm thick on a mirror, with no reflection at its front, absorbs 1.2 by direct transitions. With only the radiative loss of a perfect absorber with that gap, a film's efficiency would be 2.4%.", "The order of its spins splits polarisations that the given structure makes alike, so the spread of the onsets is unsure, and the birefringence may owe something to that order.", "The remaining notes are on the crystal's structure and ground state.", "The magnetic order is undecided, since the lowest states are too close to rank with confidence."]}, "run_times": {"this_property": ["HSE06 single point with band energies (22 atoms, 3×3×3 k-mesh, bands at 5 k-points, spin-polarised): 88 s on 16 vCPUs (Intel Xeon).", "r²SCAN single point with independent-particle optics (22 atoms, 128 k-points, 211 bands, k·p interpolation between the k-points, spin-polarised): 1.7 min on 16 vCPUs (Intel Xeon).", "r²SCAN single point with independent-particle optics (22 atoms, 128 k-points, 1 k-point for the optics, 68 empty bands, spin-polarised): 89 s on 16 vCPUs (Intel Xeon).", "Together these used 75 vCPU-minutes."]}}